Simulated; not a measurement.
{"series": "the O vacancy in a stack of amorphous Al₂O₃ on ZnO(11-20), by its depth at interface 1, ZnO(11-20) under amorphous Al₂O₃", "what_changes": "its depth, and with it the local bonds and strain, and the potential of any built-in field, which in a glass is an accident of this small cell", "about": "These values are gathered from the members' own records, and the series may have further members that aren't given here. A pair of members is compared in the methods that have both. The methods disagree on it if two put it in opposite orders, each by more than any stated margin, and it's otherwise too close to tell if one is within that margin. Signs are counted likewise. A percentage is null where the mean size is within the margin. Agreement between methods doesn't show that they're right.", "quantities": [{"quantity": "the level +2/+1, in eV over the valence edge of ZnO", "methods_and_checks": ["Plane-wave PAW DFT, with waves that fade out about a cutoff of 510 eV and end at 561, the one k-point (¼, ¼, ¼) and 0.01 eV of Gaussian smearing. The meta-GGA r²SCAN and the screened hybrid HSE06 each relaxed all the atoms, at a fixed lattice. Each cell is a periodic stack of 200 to 350 atoms or so, and a charge's images are corrected for in a model of layered dielectrics. Each charge has the lowest form that a search found near that site with the charge kept at the defect. Where a level lies outside the stack's gap, one of its charges is only metastable, and may lie several eV over a form that gives its carrier to the bands. A layer's band edges are calculated apart, in the same functional on a k-mesh, and lined up by the potential at its inner atoms. They are the bulk material's, and lack a thin layer's confinement, though a monolayer's are those of the lone sheet. A crystal's have r²SCAN's shift from spin–orbit coupling, which nothing else has, and a glass's lie in the tails of its bands. Against 10 measured levels of dangling bonds at Si and SiC under SiO₂, HSE06 was 0.58 eV off on average (28% of the gap). That failed our check, as it did no better between like cases than predicting no change. On Si its +1/0 levels were on average 0.31 eV too low (28%), and its 0/−1 levels 0.13 eV too high (12%). On SiC those of a C adatom over a second-layer C, which may not be the measured centre, were 2.01 eV too high (62%). Against 46 measured levels of main-group defects in bulk crystals, placed in the middle of such stacks' channels, HSE06 gave a value for 43, and was 0.13 eV off on average (7% of the gap). That missed our marks, but beat predicting no change between like cases. Against 24 measured levels of transition metals placed likewise, HSE06 was 0.18 eV off on average (13% of the gap). That passed our check. Against 9 measured levels in insulators, which are less surely assigned, HSE06 gave a value for 7, and was 0.54 eV off on average (8% of the insulator's calculated gap), mostly too low. That missed our marks, but beat predicting no change between like cases. Against 36 measured valence offsets at insulators, HSE06 was 0.73 eV off on average (36% of their size), mostly too low. That missed our marks, but beat predicting no change between like cases. HSE06's isotropic hyperfine couplings were a median of 22% from 9 measured ones. That missed our marks, but beat predicting no change between like cases. On amorphous Al₂O₃ on ZnO(11-20): The disorder of so small a cell leaves a built-in field of about 0.7 V/nm in the film, in HSE06, which shifts its levels with depth. No vacancy was annealed. An ionic glass can close up around an ionised one, so charge +2 may reach lower forms, which would raise its levels. In two bulk cells of amorphous IGZO, anneals gained 0.5 to 0.9 eV, though much of that may have been the glass's own ageing."], "members": [{"member": "5.5 Å into the ZnO from interface 1, ZnO(11-20) under amorphous Al₂O₃ (at O71, which was bonded to four Zn)", "note": "In HSE06 these two charges are never the lowest together.", "HSE06": 1.89, "HISS": 2.47, "TASK": 0.9, "r²SCAN": 0.93}, {"member": "3.8 Å into the ZnO from interface 1, ZnO(11-20) under amorphous Al₂O₃ (at O96, which was bonded to four Zn)", "note": "In HSE06 these two charges are never the lowest together.", "HSE06": 2.05, "HISS": 2.62, "TASK": 1.07, "r²SCAN": 1.08}, {"member": "2.3 Å into the ZnO from interface 1, ZnO(11-20) under amorphous Al₂O₃ (at O110, which was bonded to four Zn)", "note": "In HSE06 these two charges are never the lowest together.", "HSE06": 2.49, "HISS": 3.1, "TASK": 1.51, "r²SCAN": 1.48}, {"member": "0.5 Å into the ZnO from interface 1, ZnO(11-20) under amorphous Al₂O₃ (at O203, which was bonded to three Zn and one Al)", "note": "In HSE06 these two charges are never the lowest together.", "HSE06": 2.32, "HISS": 2.92, "TASK": 1.45, "r²SCAN": 1.36}, {"member": "1.7 Å into the amorphous Al₂O₃ from interface 1, ZnO(11-20) under amorphous Al₂O₃ (at O184, which was bonded to three Al)", "note": "In HSE06 these two charges are never the lowest together. In r²SCAN charge +2 lies 0.91 eV lower, by its relaxation alone, once the defect has moved to a site nearby, which isn't counted here. In charge 0 the atoms ended in different forms in HSE06 and r²SCAN, so part of their difference is one of structure.", "HSE06": 3.65, "HISS": 4.14, "TASK": 3.22, "r²SCAN": 2.68}, {"member": "2.1 Å into the amorphous Al₂O₃ from interface 1, ZnO(11-20) under amorphous Al₂O₃ (at O222, which was bonded to three Al)", "note": "In HSE06 these two charges are never the lowest together. In HSE06's charge +2 the atoms that have moved or rebonded reach nearly or right across the cell, so that form may need its own periodic images. In a cell of twice the area, charge +1 didn't stay at the defect or gave no result, so it may be bound only by the small cell.", "HSE06": 4.51, "HISS": 5.07, "TASK": 4.03}, {"member": "4.2 Å into the amorphous Al₂O₃ from interface 1, ZnO(11-20) under amorphous Al₂O₃ (at O244, which was bonded to three Al)", "note": "In HSE06 these two charges are never the lowest together.", "HSE06": 5.18, "HISS": 5.86, "TASK": 4.58}, {"member": "5.3 Å into the amorphous Al₂O₃ from interface 1, ZnO(11-20) under amorphous Al₂O₃ (at O215, which was bonded to three Al)", "note": "In HSE06 these two charges are never the lowest together. In HSE06's charge +2 the stack has rebonded well beyond the defect, and an atom over 5 Å away has moved by over 1 Å. Its energy and levels include that rearrangement. In a cell of twice the area, charge +1 relaxed to other bonds, which is part of its change there. In HSE06's charge +2 the atoms that have moved or rebonded reach nearly or right across the cell, so that form may need its own periodic images. ", "HSE06": 4.5, "HISS": 5.19, "TASK": 3.85, "r²SCAN": 3.5}], "agreement": {"margin": 0.05, "HISS against HSE06": {"on_each_member's_sign": {"agree": 8, "disagree": 0}, "on_each_pair's_order": {"agree": 27, "disagree": 0, "too_close_to_tell": 1}, "mean_difference": 0.598, "mean_absolute_difference_as_percent_of_the_mean_size": 18.0, "mean_absolute_difference_in_changes_between_members_as_percent_of_their_mean_size": 5.0}, "TASK against HSE06": {"on_each_member's_sign": {"agree": 8, "disagree": 0}, "on_each_pair's_order": {"agree": 27, "disagree": 0, "too_close_to_tell": 1}, "mean_difference": -0.747, "mean_absolute_difference_as_percent_of_the_mean_size": 22.5, "mean_absolute_difference_in_changes_between_members_as_percent_of_their_mean_size": 18.1}, "r²SCAN against HSE06": {"on_each_member's_sign": {"agree": 6, "disagree": 0}, "on_each_pair's_order": {"agree": 15, "disagree": 0}, "mean_difference": -0.978, "mean_absolute_difference_as_percent_of_the_mean_size": 34.7, "mean_absolute_difference_in_changes_between_members_as_percent_of_their_mean_size": 2.1}}}, {"quantity": "the level +2/0, in eV over the valence edge of ZnO", "methods_and_checks": ["Plane-wave PAW DFT, with waves that fade out about a cutoff of 510 eV and end at 561, the one k-point (¼, ¼, ¼) and 0.01 eV of Gaussian smearing. The meta-GGA r²SCAN and the screened hybrid HSE06 each relaxed all the atoms, at a fixed lattice. Each cell is a periodic stack of 200 to 350 atoms or so, and a charge's images are corrected for in a model of layered dielectrics. Each charge has the lowest form that a search found near that site with the charge kept at the defect. Where a level lies outside the stack's gap, one of its charges is only metastable, and may lie several eV over a form that gives its carrier to the bands. A layer's band edges are calculated apart, in the same functional on a k-mesh, and lined up by the potential at its inner atoms. They are the bulk material's, and lack a thin layer's confinement, though a monolayer's are those of the lone sheet. A crystal's have r²SCAN's shift from spin–orbit coupling, which nothing else has, and a glass's lie in the tails of its bands. Against 10 measured levels of dangling bonds at Si and SiC under SiO₂, HSE06 was 0.58 eV off on average (28% of the gap). That failed our check, as it did no better between like cases than predicting no change. On Si its +1/0 levels were on average 0.31 eV too low (28%), and its 0/−1 levels 0.13 eV too high (12%). On SiC those of a C adatom over a second-layer C, which may not be the measured centre, were 2.01 eV too high (62%). Against 46 measured levels of main-group defects in bulk crystals, placed in the middle of such stacks' channels, HSE06 gave a value for 43, and was 0.13 eV off on average (7% of the gap). That missed our marks, but beat predicting no change between like cases. Against 24 measured levels of transition metals placed likewise, HSE06 was 0.18 eV off on average (13% of the gap). That passed our check. Against 9 measured levels in insulators, which are less surely assigned, HSE06 gave a value for 7, and was 0.54 eV off on average (8% of the insulator's calculated gap), mostly too low. That missed our marks, but beat predicting no change between like cases. Against 36 measured valence offsets at insulators, HSE06 was 0.73 eV off on average (36% of their size), mostly too low. That missed our marks, but beat predicting no change between like cases. HSE06's isotropic hyperfine couplings were a median of 22% from 9 measured ones. That missed our marks, but beat predicting no change between like cases. On amorphous Al₂O₃ on ZnO(11-20): The disorder of so small a cell leaves a built-in field of about 0.7 V/nm in the film, in HSE06, which shifts its levels with depth. No vacancy was annealed. An ionic glass can close up around an ionised one, so charge +2 may reach lower forms, which would raise its levels. In two bulk cells of amorphous IGZO, anneals gained 0.5 to 0.9 eV, though much of that may have been the glass's own ageing."], "members": [{"member": "5.5 Å into the ZnO from interface 1, ZnO(11-20) under amorphous Al₂O₃ (at O71, which was bonded to four Zn)", "HSE06": 1.63, "HISS": 2.23, "TASK": 0.54, "r²SCAN": 0.66}, {"member": "3.8 Å into the ZnO from interface 1, ZnO(11-20) under amorphous Al₂O₃ (at O96, which was bonded to four Zn)", "HSE06": 1.72, "HISS": 2.31, "TASK": 0.63, "r²SCAN": 0.73}, {"member": "2.3 Å into the ZnO from interface 1, ZnO(11-20) under amorphous Al₂O₃ (at O110, which was bonded to four Zn)", "HSE06": 2.23, "HISS": 2.85, "TASK": 1.18, "r²SCAN": 1.23}, {"member": "0.5 Å into the ZnO from interface 1, ZnO(11-20) under amorphous Al₂O₃ (at O203, which was bonded to three Zn and one Al)", "HSE06": 2.12, "HISS": 2.74, "TASK": 1.19, "r²SCAN": 1.15}, {"member": "0.5 Å into the amorphous Al₂O₃ from interface 1, ZnO(11-20) under amorphous Al₂O₃ (at O188, which was bonded to two Al and one Zn)", "HSE06": 3.46, "HISS": 4.14, "TASK": 2.78, "r²SCAN": 2.49}, {"member": "1.7 Å into the amorphous Al₂O₃ from interface 1, ZnO(11-20) under amorphous Al₂O₃ (at O184, which was bonded to three Al)", "note": "In r²SCAN charge +2 lies 0.91 eV lower, by its relaxation alone, once the defect has moved to a site nearby, which isn't counted here. In charge 0 the atoms ended in different forms in HSE06 and r²SCAN, so part of their difference is one of structure.", "HSE06": 3.21, "HISS": 3.86, "TASK": 2.55, "r²SCAN": 2.29}, {"member": "2.1 Å into the amorphous Al₂O₃ from interface 1, ZnO(11-20) under amorphous Al₂O₃ (at O222, which was bonded to three Al)", "note": "In HSE06's charge +2 the atoms that have moved or rebonded reach nearly or right across the cell, so that form may need its own periodic images. In a cell of twice the area, charge +1 didn't stay at the defect or gave no result, so it may be bound only by the small cell.", "HSE06": 3.88, "HISS": 4.51, "TASK": 3.28}, {"member": "4.2 Å into the amorphous Al₂O₃ from interface 1, ZnO(11-20) under amorphous Al₂O₃ (at O244, which was bonded to three Al)", "HSE06": 4.35, "HISS": 5.04, "TASK": 3.69, "r²SCAN": 3.42}, {"member": "5.3 Å into the amorphous Al₂O₃ from interface 1, ZnO(11-20) under amorphous Al₂O₃ (at O215, which was bonded to three Al)", "note": "In HSE06's charge +2 the stack has rebonded well beyond the defect, and an atom over 5 Å away has moved by over 1 Å. Its energy and levels include that rearrangement. In a cell of twice the area, charge +1 relaxed to other bonds, which is part of its change there. In HSE06's charge +2 the atoms that have moved or rebonded reach nearly or right across the cell, so that form may need its own periodic images. ", "HSE06": 3.58, "HISS": 4.28, "TASK": 2.9, "r²SCAN": 2.66}], "agreement": {"margin": 0.05, "HISS against HSE06": {"on_each_member's_sign": {"agree": 9, "disagree": 0}, "on_each_pair's_order": {"agree": 36, "disagree": 0}, "mean_difference": 0.642, "mean_absolute_difference_as_percent_of_the_mean_size": 22.1, "mean_absolute_difference_in_changes_between_members_as_percent_of_their_mean_size": 4.0}, "TASK against HSE06": {"on_each_member's_sign": {"agree": 9, "disagree": 0}, "on_each_pair's_order": {"agree": 35, "disagree": 0, "too_close_to_tell": 1}, "mean_difference": -0.827, "mean_absolute_difference_as_percent_of_the_mean_size": 28.4, "mean_absolute_difference_in_changes_between_members_as_percent_of_their_mean_size": 19.9}, "r²SCAN against HSE06": {"on_each_member's_sign": {"agree": 8, "disagree": 0}, "on_each_pair's_order": {"agree": 28, "disagree": 0}, "mean_difference": -0.959, "mean_absolute_difference_as_percent_of_the_mean_size": 34.4, "mean_absolute_difference_in_changes_between_members_as_percent_of_their_mean_size": 3.1}}}, {"quantity": "the level +1/0, in eV over the valence edge of ZnO", "methods_and_checks": ["Plane-wave PAW DFT, with waves that fade out about a cutoff of 510 eV and end at 561, the one k-point (¼, ¼, ¼) and 0.01 eV of Gaussian smearing. The meta-GGA r²SCAN and the screened hybrid HSE06 each relaxed all the atoms, at a fixed lattice. Each cell is a periodic stack of 200 to 350 atoms or so, and a charge's images are corrected for in a model of layered dielectrics. Each charge has the lowest form that a search found near that site with the charge kept at the defect. Where a level lies outside the stack's gap, one of its charges is only metastable, and may lie several eV over a form that gives its carrier to the bands. A layer's band edges are calculated apart, in the same functional on a k-mesh, and lined up by the potential at its inner atoms. They are the bulk material's, and lack a thin layer's confinement, though a monolayer's are those of the lone sheet. A crystal's have r²SCAN's shift from spin–orbit coupling, which nothing else has, and a glass's lie in the tails of its bands. Against 10 measured levels of dangling bonds at Si and SiC under SiO₂, HSE06 was 0.58 eV off on average (28% of the gap). That failed our check, as it did no better between like cases than predicting no change. On Si its +1/0 levels were on average 0.31 eV too low (28%), and its 0/−1 levels 0.13 eV too high (12%). On SiC those of a C adatom over a second-layer C, which may not be the measured centre, were 2.01 eV too high (62%). Against 46 measured levels of main-group defects in bulk crystals, placed in the middle of such stacks' channels, HSE06 gave a value for 43, and was 0.13 eV off on average (7% of the gap). That missed our marks, but beat predicting no change between like cases. Against 24 measured levels of transition metals placed likewise, HSE06 was 0.18 eV off on average (13% of the gap). That passed our check. Against 9 measured levels in insulators, which are less surely assigned, HSE06 gave a value for 7, and was 0.54 eV off on average (8% of the insulator's calculated gap), mostly too low. That missed our marks, but beat predicting no change between like cases. Against 36 measured valence offsets at insulators, HSE06 was 0.73 eV off on average (36% of their size), mostly too low. That missed our marks, but beat predicting no change between like cases. HSE06's isotropic hyperfine couplings were a median of 22% from 9 measured ones. That missed our marks, but beat predicting no change between like cases. On amorphous Al₂O₃ on ZnO(11-20): The disorder of so small a cell leaves a built-in field of about 0.7 V/nm in the film, in HSE06, which shifts its levels with depth. No vacancy was annealed. An ionic glass can close up around an ionised one, so charge +2 may reach lower forms, which would raise its levels. In two bulk cells of amorphous IGZO, anneals gained 0.5 to 0.9 eV, though much of that may have been the glass's own ageing."], "members": [{"member": "5.5 Å into the ZnO from interface 1, ZnO(11-20) under amorphous Al₂O₃ (at O71, which was bonded to four Zn)", "note": "In HSE06 these two charges are never the lowest together.", "HSE06": 1.37, "HISS": 1.99, "TASK": 0.17, "r²SCAN": 0.38}, {"member": "3.8 Å into the ZnO from interface 1, ZnO(11-20) under amorphous Al₂O₃ (at O96, which was bonded to four Zn)", "note": "In HSE06 these two charges are never the lowest together.", "HSE06": 1.39, "HISS": 1.99, "TASK": 0.19, "r²SCAN": 0.39}, {"member": "2.3 Å into the ZnO from interface 1, ZnO(11-20) under amorphous Al₂O₃ (at O110, which was bonded to four Zn)", "note": "In HSE06 these two charges are never the lowest together.", "HSE06": 1.96, "HISS": 2.61, "TASK": 0.86, "r²SCAN": 0.98}, {"member": "0.5 Å into the ZnO from interface 1, ZnO(11-20) under amorphous Al₂O₃ (at O203, which was bonded to three Zn and one Al)", "note": "In HSE06 these two charges are never the lowest together.", "HSE06": 1.93, "HISS": 2.56, "TASK": 0.94, "r²SCAN": 0.94}, {"member": "1.7 Å into the amorphous Al₂O₃ from interface 1, ZnO(11-20) under amorphous Al₂O₃ (at O184, which was bonded to three Al)", "note": "In HSE06 these two charges are never the lowest together. In r²SCAN charge +2 lies 0.91 eV lower, by its relaxation alone, once the defect has moved to a site nearby, which isn't counted here. In charge 0 the atoms ended in different forms in HSE06 and r²SCAN, so part of their difference is one of structure.", "HSE06": 2.77, "HISS": 3.59, "TASK": 1.87, "r²SCAN": 1.89}, {"member": "2.1 Å into the amorphous Al₂O₃ from interface 1, ZnO(11-20) under amorphous Al₂O₃ (at O222, which was bonded to three Al)", "note": "In HSE06 these two charges are never the lowest together. In HSE06's charge +2 the atoms that have moved or rebonded reach nearly or right across the cell, so that form may need its own periodic images. In a cell of twice the area, charge +1 didn't stay at the defect or gave no result, so it may be bound only by the small cell.", "HSE06": 3.25, "HISS": 3.96, "TASK": 2.54}, {"member": "4.2 Å into the amorphous Al₂O₃ from interface 1, ZnO(11-20) under amorphous Al₂O₃ (at O244, which was bonded to three Al)", "note": "In HSE06 these two charges are never the lowest together.", "HSE06": 3.52, "HISS": 4.22, "TASK": 2.79}, {"member": "5.3 Å into the amorphous Al₂O₃ from interface 1, ZnO(11-20) under amorphous Al₂O₃ (at O215, which was bonded to three Al)", "note": "In HSE06 these two charges are never the lowest together. In HSE06's charge +2 the stack has rebonded well beyond the defect, and an atom over 5 Å away has moved by over 1 Å. Its energy and levels include that rearrangement. In a cell of twice the area, charge +1 relaxed to other bonds, which is part of its change there. In HSE06's charge +2 the atoms that have moved or rebonded reach nearly or right across the cell, so that form may need its own periodic images. ", "HSE06": 2.66, "HISS": 3.36, "TASK": 1.95, "r²SCAN": 1.83}], "agreement": {"margin": 0.05, "HISS against HSE06": {"on_each_member's_sign": {"agree": 8, "disagree": 0}, "on_each_pair's_order": {"agree": 26, "disagree": 0, "too_close_to_tell": 2}, "mean_difference": 0.679, "mean_absolute_difference_as_percent_of_the_mean_size": 28.8, "mean_absolute_difference_in_changes_between_members_as_percent_of_their_mean_size": 8.2}, "TASK against HSE06": {"on_each_member's_sign": {"agree": 8, "disagree": 0}, "on_each_pair's_order": {"agree": 25, "disagree": 1, "too_close_to_tell": 2}, "mean_difference": -0.943, "mean_absolute_difference_as_percent_of_the_mean_size": 40.0, "mean_absolute_difference_in_changes_between_members_as_percent_of_their_mean_size": 25.7}, "r²SCAN against HSE06": {"on_each_member's_sign": {"agree": 6, "disagree": 0}, "on_each_pair's_order": {"agree": 13, "disagree": 0, "too_close_to_tell": 2}, "mean_difference": -0.945, "mean_absolute_difference_as_percent_of_the_mean_size": 46.9, "mean_absolute_difference_in_changes_between_members_as_percent_of_their_mean_size": 11.0}}}, {"quantity": "the formation energy of charge +2, in eV, with atoms exchanged with their elements and the Fermi level at the valence edge of ZnO", "methods_and_checks": ["Plane-wave PAW DFT, with waves that fade out about a cutoff of 510 eV and end at 561, the one k-point (¼, ¼, ¼) and 0.01 eV of Gaussian smearing. The meta-GGA r²SCAN and the screened hybrid HSE06 each relaxed all the atoms, at a fixed lattice. Each cell is a periodic stack of 200 to 350 atoms or so, and a charge's images are corrected for in a model of layered dielectrics. Each charge has the lowest form that a search found near that site with the charge kept at the defect. Where a level lies outside the stack's gap, one of its charges is only metastable, and may lie several eV over a form that gives its carrier to the bands. A layer's band edges are calculated apart, in the same functional on a k-mesh, and lined up by the potential at its inner atoms. They are the bulk material's, and lack a thin layer's confinement, though a monolayer's are those of the lone sheet. A crystal's have r²SCAN's shift from spin–orbit coupling, which nothing else has, and a glass's lie in the tails of its bands. Against 10 measured levels of dangling bonds at Si and SiC under SiO₂, HSE06 was 0.58 eV off on average (28% of the gap). That failed our check, as it did no better between like cases than predicting no change. On Si its +1/0 levels were on average 0.31 eV too low (28%), and its 0/−1 levels 0.13 eV too high (12%). On SiC those of a C adatom over a second-layer C, which may not be the measured centre, were 2.01 eV too high (62%). Against 46 measured levels of main-group defects in bulk crystals, placed in the middle of such stacks' channels, HSE06 gave a value for 43, and was 0.13 eV off on average (7% of the gap). That missed our marks, but beat predicting no change between like cases. Against 24 measured levels of transition metals placed likewise, HSE06 was 0.18 eV off on average (13% of the gap). That passed our check. Against 9 measured levels in insulators, which are less surely assigned, HSE06 gave a value for 7, and was 0.54 eV off on average (8% of the insulator's calculated gap), mostly too low. That missed our marks, but beat predicting no change between like cases. Against 36 measured valence offsets at insulators, HSE06 was 0.73 eV off on average (36% of their size), mostly too low. That missed our marks, but beat predicting no change between like cases. HSE06's isotropic hyperfine couplings were a median of 22% from 9 measured ones. That missed our marks, but beat predicting no change between like cases. On amorphous Al₂O₃ on ZnO(11-20): The disorder of so small a cell leaves a built-in field of about 0.7 V/nm in the film, in HSE06, which shifts its levels with depth. No vacancy was annealed. An ionic glass can close up around an ionised one, so charge +2 may reach lower forms, which would raise its levels. In two bulk cells of amorphous IGZO, anneals gained 0.5 to 0.9 eV, though much of that may have been the glass's own ageing."], "members": [{"member": "5.5 Å into the ZnO from interface 1, ZnO(11-20) under amorphous Al₂O₃ (at O71, which was bonded to four Zn)", "HSE06": 0.64, "HISS": -0.07, "r²SCAN": 2.71}, {"member": "3.8 Å into the ZnO from interface 1, ZnO(11-20) under amorphous Al₂O₃ (at O96, which was bonded to four Zn)", "HSE06": 0.54, "HISS": -0.14, "r²SCAN": 2.66}, {"member": "2.3 Å into the ZnO from interface 1, ZnO(11-20) under amorphous Al₂O₃ (at O110, which was bonded to four Zn)", "HSE06": -0.45, "HISS": -1.2, "r²SCAN": 1.71}, {"member": "0.5 Å into the ZnO from interface 1, ZnO(11-20) under amorphous Al₂O₃ (at O203, which was bonded to three Zn and one Al)", "HSE06": 0.41, "HISS": -0.36, "r²SCAN": 2.56}, {"member": "0.5 Å into the amorphous Al₂O₃ from interface 1, ZnO(11-20) under amorphous Al₂O₃ (at O188, which was bonded to two Al and one Zn)", "HSE06": -1.21, "HISS": -2.0, "r²SCAN": 0.98}, {"member": "1.7 Å into the amorphous Al₂O₃ from interface 1, ZnO(11-20) under amorphous Al₂O₃ (at O184, which was bonded to three Al)", "note": "In r²SCAN charge +2 lies 0.91 eV lower, by its relaxation alone, once the defect has moved to a site nearby, which isn't counted here. In charge 0 the atoms ended in different forms in HSE06 and r²SCAN, so part of their difference is one of structure.", "HISS": -1.08, "r²SCAN": 1.83}, {"member": "2.1 Å into the amorphous Al₂O₃ from interface 1, ZnO(11-20) under amorphous Al₂O₃ (at O222, which was bonded to three Al)", "note": "In HSE06's charge +2 the atoms that have moved or rebonded reach nearly or right across the cell, so that form may need its own periodic images. In a cell of twice the area, charge +1 didn't stay at the defect or gave no result, so it may be bound only by the small cell.", "HSE06": -1.51, "HISS": -2.19, "r²SCAN": 0.67}, {"member": "3.1 Å into the amorphous Al₂O₃ from interface 1, ZnO(11-20) under amorphous Al₂O₃ (at O207, which was bonded to four Al)", "HSE06": -1.94, "HISS": -2.82, "r²SCAN": 0.2}, {"member": "4.2 Å into the amorphous Al₂O₃ from interface 1, ZnO(11-20) under amorphous Al₂O₃ (at O244, which was bonded to three Al)", "HSE06": -2.2, "HISS": -3.19, "r²SCAN": -0.05}, {"member": "5.3 Å into the amorphous Al₂O₃ from interface 1, ZnO(11-20) under amorphous Al₂O₃ (at O215, which was bonded to three Al)", "note": "In HSE06's charge +2 the stack has rebonded well beyond the defect, and an atom over 5 Å away has moved by over 1 Å. Its energy and levels include that rearrangement. In a cell of twice the area, charge +1 relaxed to other bonds, which is part of its change there. In HSE06's charge +2 the atoms that have moved or rebonded reach nearly or right across the cell, so that form may need its own periodic images. ", "HSE06": -1.02, "HISS": -1.95, "r²SCAN": 1.12}]}, {"quantity": "the formation energy of charge +1, in eV, with atoms exchanged with their elements and the Fermi level at the valence edge of ZnO", "methods_and_checks": ["Plane-wave PAW DFT, with waves that fade out about a cutoff of 510 eV and end at 561, the one k-point (¼, ¼, ¼) and 0.01 eV of Gaussian smearing. The meta-GGA r²SCAN and the screened hybrid HSE06 each relaxed all the atoms, at a fixed lattice. Each cell is a periodic stack of 200 to 350 atoms or so, and a charge's images are corrected for in a model of layered dielectrics. Each charge has the lowest form that a search found near that site with the charge kept at the defect. Where a level lies outside the stack's gap, one of its charges is only metastable, and may lie several eV over a form that gives its carrier to the bands. A layer's band edges are calculated apart, in the same functional on a k-mesh, and lined up by the potential at its inner atoms. They are the bulk material's, and lack a thin layer's confinement, though a monolayer's are those of the lone sheet. A crystal's have r²SCAN's shift from spin–orbit coupling, which nothing else has, and a glass's lie in the tails of its bands. Against 10 measured levels of dangling bonds at Si and SiC under SiO₂, HSE06 was 0.58 eV off on average (28% of the gap). That failed our check, as it did no better between like cases than predicting no change. On Si its +1/0 levels were on average 0.31 eV too low (28%), and its 0/−1 levels 0.13 eV too high (12%). On SiC those of a C adatom over a second-layer C, which may not be the measured centre, were 2.01 eV too high (62%). Against 46 measured levels of main-group defects in bulk crystals, placed in the middle of such stacks' channels, HSE06 gave a value for 43, and was 0.13 eV off on average (7% of the gap). That missed our marks, but beat predicting no change between like cases. Against 24 measured levels of transition metals placed likewise, HSE06 was 0.18 eV off on average (13% of the gap). That passed our check. Against 9 measured levels in insulators, which are less surely assigned, HSE06 gave a value for 7, and was 0.54 eV off on average (8% of the insulator's calculated gap), mostly too low. That missed our marks, but beat predicting no change between like cases. Against 36 measured valence offsets at insulators, HSE06 was 0.73 eV off on average (36% of their size), mostly too low. That missed our marks, but beat predicting no change between like cases. HSE06's isotropic hyperfine couplings were a median of 22% from 9 measured ones. That missed our marks, but beat predicting no change between like cases. On amorphous Al₂O₃ on ZnO(11-20): The disorder of so small a cell leaves a built-in field of about 0.7 V/nm in the film, in HSE06, which shifts its levels with depth. No vacancy was annealed. An ionic glass can close up around an ionised one, so charge +2 may reach lower forms, which would raise its levels. In two bulk cells of amorphous IGZO, anneals gained 0.5 to 0.9 eV, though much of that may have been the glass's own ageing."], "members": [{"member": "5.5 Å into the ZnO from interface 1, ZnO(11-20) under amorphous Al₂O₃ (at O71, which was bonded to four Zn)", "HSE06": 2.53, "HISS": 2.4, "r²SCAN": 3.65}, {"member": "3.8 Å into the ZnO from interface 1, ZnO(11-20) under amorphous Al₂O₃ (at O96, which was bonded to four Zn)", "HSE06": 2.59, "HISS": 2.48, "r²SCAN": 3.74}, {"member": "2.3 Å into the ZnO from interface 1, ZnO(11-20) under amorphous Al₂O₃ (at O110, which was bonded to four Zn)", "HSE06": 2.05, "HISS": 1.9, "r²SCAN": 3.19}, {"member": "0.5 Å into the ZnO from interface 1, ZnO(11-20) under amorphous Al₂O₃ (at O203, which was bonded to three Zn and one Al)", "HSE06": 2.73, "HISS": 2.56, "r²SCAN": 3.91}, {"member": "1.7 Å into the amorphous Al₂O₃ from interface 1, ZnO(11-20) under amorphous Al₂O₃ (at O184, which was bonded to three Al)", "note": "In r²SCAN charge +2 lies 0.91 eV lower, by its relaxation alone, once the defect has moved to a site nearby, which isn't counted here. In charge 0 the atoms ended in different forms in HSE06 and r²SCAN, so part of their difference is one of structure.", "HSE06": 3.34, "HISS": 3.06, "r²SCAN": 4.52}, {"member": "2.1 Å into the amorphous Al₂O₃ from interface 1, ZnO(11-20) under amorphous Al₂O₃ (at O222, which was bonded to three Al)", "note": "In HSE06's charge +2 the atoms that have moved or rebonded reach nearly or right across the cell, so that form may need its own periodic images. In a cell of twice the area, charge +1 didn't stay at the defect or gave no result, so it may be bound only by the small cell.", "HSE06": 3.0, "HISS": 2.88}, {"member": "4.2 Å into the amorphous Al₂O₃ from interface 1, ZnO(11-20) under amorphous Al₂O₃ (at O244, which was bonded to three Al)", "HSE06": 2.98, "HISS": 2.68}, {"member": "5.3 Å into the amorphous Al₂O₃ from interface 1, ZnO(11-20) under amorphous Al₂O₃ (at O215, which was bonded to three Al)", "note": "In HSE06's charge +2 the stack has rebonded well beyond the defect, and an atom over 5 Å away has moved by over 1 Å. Its energy and levels include that rearrangement. In a cell of twice the area, charge +1 relaxed to other bonds, which is part of its change there. In HSE06's charge +2 the atoms that have moved or rebonded reach nearly or right across the cell, so that form may need its own periodic images. ", "HSE06": 3.48, "HISS": 3.24, "r²SCAN": 4.62}], "agreement": {"margin": 0.05, "all methods": {"on_each_member's_sign": {"agree": 8, "disagree": 0}, "on_each_pair's_order": {"agree": 27, "disagree": 0, "too_close_to_tell": 1}}, "HISS against HSE06": {"on_each_member's_sign": {"agree": 8, "disagree": 0}, "on_each_pair's_order": {"agree": 27, "disagree": 0, "too_close_to_tell": 1}, "mean_difference": -0.187, "mean_absolute_difference_as_percent_of_the_mean_size": 6.6, "mean_absolute_difference_in_changes_between_members_as_percent_of_their_mean_size": 16.0}, "r²SCAN against HSE06": {"on_each_member's_sign": {"agree": 6, "disagree": 0}, "on_each_pair's_order": {"agree": 15, "disagree": 0}, "mean_difference": 1.15, "mean_absolute_difference_as_percent_of_the_mean_size": 41.3, "mean_absolute_difference_in_changes_between_members_as_percent_of_their_mean_size": 4.4}}}, {"quantity": "the formation energy of charge 0, in eV, with atoms exchanged with their elements", "methods_and_checks": ["Plane-wave PAW DFT, with waves that fade out about a cutoff of 510 eV and end at 561, the one k-point (¼, ¼, ¼) and 0.01 eV of Gaussian smearing. The meta-GGA r²SCAN and the screened hybrid HSE06 each relaxed all the atoms, at a fixed lattice. Each cell is a periodic stack of 200 to 350 atoms or so, and a charge's images are corrected for in a model of layered dielectrics. Each charge has the lowest form that a search found near that site with the charge kept at the defect. Where a level lies outside the stack's gap, one of its charges is only metastable, and may lie several eV over a form that gives its carrier to the bands. A layer's band edges are calculated apart, in the same functional on a k-mesh, and lined up by the potential at its inner atoms. They are the bulk material's, and lack a thin layer's confinement, though a monolayer's are those of the lone sheet. A crystal's have r²SCAN's shift from spin–orbit coupling, which nothing else has, and a glass's lie in the tails of its bands. Against 10 measured levels of dangling bonds at Si and SiC under SiO₂, HSE06 was 0.58 eV off on average (28% of the gap). That failed our check, as it did no better between like cases than predicting no change. On Si its +1/0 levels were on average 0.31 eV too low (28%), and its 0/−1 levels 0.13 eV too high (12%). On SiC those of a C adatom over a second-layer C, which may not be the measured centre, were 2.01 eV too high (62%). Against 46 measured levels of main-group defects in bulk crystals, placed in the middle of such stacks' channels, HSE06 gave a value for 43, and was 0.13 eV off on average (7% of the gap). That missed our marks, but beat predicting no change between like cases. Against 24 measured levels of transition metals placed likewise, HSE06 was 0.18 eV off on average (13% of the gap). That passed our check. Against 9 measured levels in insulators, which are less surely assigned, HSE06 gave a value for 7, and was 0.54 eV off on average (8% of the insulator's calculated gap), mostly too low. That missed our marks, but beat predicting no change between like cases. Against 36 measured valence offsets at insulators, HSE06 was 0.73 eV off on average (36% of their size), mostly too low. That missed our marks, but beat predicting no change between like cases. HSE06's isotropic hyperfine couplings were a median of 22% from 9 measured ones. That missed our marks, but beat predicting no change between like cases. On amorphous Al₂O₃ on ZnO(11-20): The disorder of so small a cell leaves a built-in field of about 0.7 V/nm in the film, in HSE06, which shifts its levels with depth. No vacancy was annealed. An ionic glass can close up around an ionised one, so charge +2 may reach lower forms, which would raise its levels. In two bulk cells of amorphous IGZO, anneals gained 0.5 to 0.9 eV, though much of that may have been the glass's own ageing."], "members": [{"member": "5.5 Å into the ZnO from interface 1, ZnO(11-20) under amorphous Al₂O₃ (at O71, which was bonded to four Zn)", "HSE06": 3.9, "HISS": 4.39, "r²SCAN": 4.03}, {"member": "3.8 Å into the ZnO from interface 1, ZnO(11-20) under amorphous Al₂O₃ (at O96, which was bonded to four Zn)", "HSE06": 3.98, "HISS": 4.47, "r²SCAN": 4.13}, {"member": "2.3 Å into the ZnO from interface 1, ZnO(11-20) under amorphous Al₂O₃ (at O110, which was bonded to four Zn)", "HSE06": 4.01, "HISS": 4.51, "r²SCAN": 4.16}, {"member": "0.5 Å into the ZnO from interface 1, ZnO(11-20) under amorphous Al₂O₃ (at O203, which was bonded to three Zn and one Al)", "HSE06": 4.66, "HISS": 5.12, "r²SCAN": 4.86}, {"member": "0.5 Å into the amorphous Al₂O₃ from interface 1, ZnO(11-20) under amorphous Al₂O₃ (at O188, which was bonded to two Al and one Zn)", "HSE06": 5.71, "HISS": 6.27, "r²SCAN": 5.97}, {"member": "1.7 Å into the amorphous Al₂O₃ from interface 1, ZnO(11-20) under amorphous Al₂O₃ (at O184, which was bonded to three Al)", "note": "In r²SCAN charge +2 lies 0.91 eV lower, by its relaxation alone, once the defect has moved to a site nearby, which isn't counted here. In charge 0 the atoms ended in different forms in HSE06 and r²SCAN, so part of their difference is one of structure.", "HSE06": 6.11, "HISS": 6.65, "r²SCAN": 6.41}, {"member": "2.1 Å into the amorphous Al₂O₃ from interface 1, ZnO(11-20) under amorphous Al₂O₃ (at O222, which was bonded to three Al)", "note": "In HSE06's charge +2 the atoms that have moved or rebonded reach nearly or right across the cell, so that form may need its own periodic images. In a cell of twice the area, charge +1 didn't stay at the defect or gave no result, so it may be bound only by the small cell.", "HSE06": 6.25, "HISS": 6.84}, {"member": "4.2 Å into the amorphous Al₂O₃ from interface 1, ZnO(11-20) under amorphous Al₂O₃ (at O244, which was bonded to three Al)", "HSE06": 6.49, "HISS": 6.9, "r²SCAN": 6.8}, {"member": "5.3 Å into the amorphous Al₂O₃ from interface 1, ZnO(11-20) under amorphous Al₂O₃ (at O215, which was bonded to three Al)", "note": "In HSE06's charge +2 the stack has rebonded well beyond the defect, and an atom over 5 Å away has moved by over 1 Å. Its energy and levels include that rearrangement. In a cell of twice the area, charge +1 relaxed to other bonds, which is part of its change there. In HSE06's charge +2 the atoms that have moved or rebonded reach nearly or right across the cell, so that form may need its own periodic images. ", "HSE06": 6.14, "HISS": 6.6, "r²SCAN": 6.45}], "agreement": {"margin": 0.05, "all methods": {"on_each_member's_sign": {"agree": 9, "disagree": 0}, "on_each_pair's_order": {"agree": 34, "disagree": 0, "too_close_to_tell": 2}}, "HISS against HSE06": {"on_each_member's_sign": {"agree": 9, "disagree": 0}, "on_each_pair's_order": {"agree": 34, "disagree": 0, "too_close_to_tell": 2}, "mean_difference": 0.5, "mean_absolute_difference_as_percent_of_the_mean_size": 9.5, "mean_absolute_difference_in_changes_between_members_as_percent_of_their_mean_size": 5.2}, "r²SCAN against HSE06": {"on_each_member's_sign": {"agree": 8, "disagree": 0}, "on_each_pair's_order": {"agree": 26, "disagree": 0, "too_close_to_tell": 2}, "mean_difference": 0.226, "mean_absolute_difference_as_percent_of_the_mean_size": 4.4, "mean_absolute_difference_in_changes_between_members_as_percent_of_their_mean_size": 7.1}}}]}